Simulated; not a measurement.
{"property": "hyperfine couplings of a paramagnetic defect, as ESR and ENDOR would see them", "host": "zinc-blende GaP", "formula": "GaP", "defect": "Si on a site of Ga next to a vacancy of Ga", "symbol": "Si_Ga–v_Ga", "charge": -1, "spin_S": "1/2", "method": "Every coupling is calculated by DFT, and not measured, in the plane-wave PAW program VASP 6.6.1 (a patched build), with the tensors as in Szász, Hornos, Marsman and Gali (Phys. Rev. B 88, 075202). Each is under its method's name: the screened hybrid HSE06; DD-PBE0, an unscreened hybrid with a share of 1/ε∞ = 0.107 of exact exchange (with ε∞ from r²SCAN in our DFT code); the meta-GGA r²SCAN; or the GGA PBEsol. With less exact exchange a trapped carrier tends to spread further. The cell has 216 sites, on r²SCAN's lattice from our DFT code, with one mean-value k-point, a cutoff of 280 eV and the PAW files Ga_GW, P_GW and Si_GW. The starting structure and the spin came from an earlier search over sites, shapes and spins, in r²SCAN and HSE06 in our DFT code. HSE06 relaxed it at that spin, aiming at forces under 0.05 eV/Å. Each method was then made self-consistent at that one structure and spin, from HSE06's orbitals. To show the one k-point's error, which is probably smaller in the hybrids, PBEsol was also run on a 2×2×2 Monkhorst–Pack mesh. It leaves out the frozen core's polarisation at Ga, P and Si. No quadrupole coupling is given for Ga, as the field gradient there depends too much on the PAW file or on spin–orbit coupling. The calculation is scalar-relativistic, with no spin–orbit coupling, and so has no g shift and no orbital term. It has no vibrations either. Nuclear spins, moments and abundances are from EasySpin's table, after Stone (IAEA INDC(NDS)-0658 and 0650).", "lab_check": "For nuclei other than transition-metal guests' own, the method passed its check against 73 measured couplings of 45 centres: HSE06's median error in a coupling's size was 7%, with 65 within 30%. DD-PBE0's was 7%, r²SCAN's 10% and PBEsol's 19%. HSE06's median error in 16 measured quadrupole couplings' sizes was 8%, and 58 of 71 centres had the point group of their source's model. Signs weren't checked, and many of the measured values were read from abstracts or from others' tables. Another 8 measured centres have no finished calculation.", "known_error": "In tests in HSE06 on a few centres, the largest coupling of the atom with the most spin changed by up to 7% in a cell twice as large (5 centres, in SiC, AlN, Si₃N₄ and HfO₂), by up to 3% with a higher cutoff and finer grids (9 centres), and by under 1% when relaxed further (10). In the first two of those tests, weaker couplings changed by up to 11% and 6%. All of those were at the Γ point. For five more centres in smaller cells of InGaZnO₄, In₂O₃ and ZnO, three of them at a mean-value point, the higher cutoff and finer grids changed none by over 4%. In narrower gaps the spin reaches further, and the errors are larger: for Se⁺ in Si, in PBEsol, 512 sites on a mesh changed the nearest Si's coupling by about 20%, and a weaker one by over a factor of two. Each PAW file was tested on a few small radicals or free ions, against all-electron X2C in PySCF in the same functional, with the coupling's operator by our own code. Each isotope below has VASP's error in a for the worst test with s-like spin, and for the worst with pure p or d spin, whose a comes from polarisation alone, where there was such a test. Those errors are percentages of the all-electron HSE06 value, and a positive one lies on the side away from zero. With p or d spin, much of r²SCAN's and PBEsol's difference from HSE06 in a is this error in the core's treatment, so b and the atoms' spins compare the functionals more fairly. The field gradients weren't tested in that way. Quadrupole couplings of B, Zn, Ga, Ge and In may be somewhat off. Searching 61 defects again, with three times the random moves, found a lower state at 7 of their 183 stable charges (4%).", "definitions": "Couplings are for H = S·A·I, with the state's whole spin S, and include the sign of the isotope's magnetic moment. The isotropic part a is the contact term. The axial part b is half of the dipolar principal value of largest size, so an axial tensor has a + 2b along its axis and a − b across it. At g = 2, 28.0 MHz splits a line by 1 mT. Vzz is the electric field gradient's principal value of largest size, and η is |Vxx − Vyy|/|Vzz|. In the methods other than HSE06, b and Vzz are from the principal values whose axes lie nearest to HSE06's. An atom's spin is the net spin, in electrons, of all the space that is nearer to it than to any other atom, so a vacancy's is shared among its neighbours. The parts by angular momentum are those within its PAW sphere, which misses much of a diffuse orbital and can take in some of a neighbour's. Places are in Å from the defect's middle. They and the axes are in the Cartesian frame of the primitive cell below. A small v is a vacancy.", "structure_in_HSE06": {"in_words": "One Si lies on a 4-fold site of Ga, with 4 P at 2.22 to 2.30 Å. A 4-fold site of Ga is empty, 3.83 Å from the Si.", "atoms_as_element_x_y_z_spin": ["Si 1.35 -0.04 -1.36 0.00", "P -2.57 1.28 0.15 0.02", "P -2.55 -1.17 2.63 0.06", "P 0.00 -1.13 0.03 0.02", "P 2.71 -1.28 -2.71 0.00", "P 0.06 1.35 -2.66 0.00", "P 2.68 1.33 -0.07 0.00", "P -0.01 1.38 2.74 0.62"]}, "spin_on_all_atoms_by_element": {"HSE06": {"Ga": 0.08, "P": 0.92, "Si": 0.0}, "DD-PBE0": {"Ga": 0.1, "P": 0.9, "Si": 0.0}, "r²SCAN": {"Ga": 0.08, "P": 0.92, "Si": 0.0}, "PBEsol": {"Ga": 0.12, "P": 0.88, "Si": 0.0}, "PBEsol on the mesh": {"Ga": 0.12, "P": 0.88, "Si": 0.0}}, "isotopes": {"²⁹Si": {"I": "1/2", "γ/2π_MHz/T": -8.465, "natural_abundance_percent": 4.6832, "tests_on_radicals": {"with s-like spin": {"all_electron_a_in_HSE06_MHz": -416, "VASP's_error_percent": {"HSE06": 1, "r²SCAN": -5, "PBEsol": 2}}, "with pure p spin": {"all_electron_a_in_HSE06_MHz": -145, "VASP's_error_percent": {"HSE06": 3, "r²SCAN": -15, "PBEsol": 8}}, "VASP's_error_in_b_in_HSE06_percent": -1}}, "³¹P": {"I": "1/2", "γ/2π_MHz/T": 17.251, "natural_abundance_percent": 100.0, "tests_on_radicals": {"with s-like spin": {"all_electron_a_in_HSE06_MHz": 1159, "VASP's_error_percent": {"HSE06": 2, "r²SCAN": -4, "PBEsol": 3}}, "with pure p spin": {"all_electron_a_in_HSE06_MHz": 131, "VASP's_error_percent": {"HSE06": 14, "r²SCAN": -21, "PBEsol": 31}}, "VASP's_error_in_b_in_HSE06_percent": -1}}, "⁶⁹Ga": {"I": "3/2", "γ/2π_MHz/T": 10.248, "Q_barn": 0.171, "natural_abundance_percent": 60.108, "tests_on_radicals": {"with s-like spin": {"all_electron_a_in_HSE06_MHz": 1783, "VASP's_error_percent": {"HSE06": 1, "r²SCAN": -4, "PBEsol": 1}}, "with pure p spin": {"all_electron_a_in_HSE06_MHz": -310, "VASP's_error_percent": {"HSE06": 6, "r²SCAN": 39, "PBEsol": 2}}, "VASP's_error_in_b_in_HSE06_percent": 3}}}, "about_the_shells": "No symmetry was imposed on the runs. The approximate point group has those of the crystal's operations that keep the nearby atoms within 0.07 Å (0.2 Å in a flexible network, if its bonds match), and the main spins and their couplings within 15%, in HSE06 or on a mesh if one was run. Spins and tensors are averaged over it, since the supercell and its k-point often have less symmetry than the defect. Where they split like nuclei by more than that, the group found is too low. A shell is the nuclei of one element that lie about as far from the defect's middle and whose principal values match within about 5% of the largest, by symmetry or by chance. Its values are their mean, and its place, neighbours and axis are those of one of them. Only the defect's own atoms, those with the most spin and the most strongly coupled are given, and none that lies nearly as close to the defect's image in the next cell. The values are for one frozen structure, whose spin can be gathered on fewer atoms than ESR finds. A real centre that hops or tunnels between like distortions shows their average, and one on another of the host's sites may differ.", "approximate_point_group": "C1", "shells": [{"nucleus": "²⁹Si", "count": 1, "role": "the defect's own", "place_Å": "1.35 -0.04 -1.36", "from_the_nearest_atom_with_the_most_spin_Å": 4.54, "neighbours": "4 P at 2.22 to 2.30 Å", "spin_on_each_atom": {"HSE06": 0.0, "DD-PBE0": 0.0, "r²SCAN": 0.0, "PBEsol": 0.001, "PBEsol on the mesh": 0.0}, "isotropic_a_MHz": {"HSE06": 2.17, "DD-PBE0": 2.02, "r²SCAN": 2.26, "PBEsol": 1.74, "PBEsol on the mesh": 1.4}, "axial_b_MHz": {"HSE06": -0.18, "DD-PBE0": -0.17, "r²SCAN": -0.19, "PBEsol": -0.15, "PBEsol on the mesh": -0.15}, "principal_values_in_HSE06_MHz": [2.48, 2.21, 1.81], "axis_of_b_in_HSE06": "-0.46 0.30 0.84"}, {"nucleus": "³¹P", "count": 1, "role": "the one with the most spin in HSE06", "place_Å": "-0.01 1.38 2.74", "neighbours": "3 Ga at 2.35 Å", "spin_on_each_atom": {"HSE06": 0.615, "DD-PBE0": 0.543, "r²SCAN": 0.561, "PBEsol": 0.442, "PBEsol on the mesh": 0.441}, "spin_in_its_sphere_in_HSE06": {"s": 0.029, "p": 0.325, "d": -0.002}, "isotropic_a_MHz": {"HSE06": 495, "DD-PBE0": 417, "r²SCAN": 538, "PBEsol": 379, "PBEsol on the mesh": 377}, "axial_b_MHz": {"HSE06": 209, "DD-PBE0": 186, "r²SCAN": 189, "PBEsol": 150, "PBEsol on the mesh": 149}, "principal_values_in_HSE06_MHz": [914, 287, 286], "axis_of_b_in_HSE06": "0.58 0.59 0.55"}, {"nucleus": "³¹P", "count": 1, "place_Å": "-2.55 -1.17 2.63", "from_the_nearest_atom_with_the_most_spin_Å": 3.6, "neighbours": "3 Ga at 2.32 to 2.34 Å", "spin_on_each_atom": {"HSE06": 0.065, "DD-PBE0": 0.083, "r²SCAN": 0.083, "PBEsol": 0.098, "PBEsol on the mesh": 0.087}, "spin_in_its_sphere_in_HSE06": {"s": 0.008, "p": 0.034, "d": 0.001}, "isotropic_a_MHz": {"HSE06": 149, "DD-PBE0": 161, "r²SCAN": 182, "PBEsol": 177, "PBEsol on the mesh": 160}, "axial_b_MHz": {"HSE06": 21.5, "DD-PBE0": 27.4, "r²SCAN": 26.8, "PBEsol": 32.1, "PBEsol on the mesh": 27.3}, "principal_values_in_HSE06_MHz": [192, 128, 127], "axis_of_b_in_HSE06": "0.67 0.68 -0.31"}, {"nucleus": "³¹P", "count": 1, "place_Å": "2.71 4.08 2.68", "from_the_nearest_atom_with_the_most_spin_Å": 3.84, "neighbours": "4 Ga at 2.36 to 2.40 Å", "spin_on_each_atom": {"HSE06": 0.043, "DD-PBE0": 0.044, "r²SCAN": 0.045, "PBEsol": 0.044, "PBEsol on the mesh": 0.041}, "spin_in_its_sphere_in_HSE06": {"s": 0.002, "p": 0.026}, "isotropic_a_MHz": {"HSE06": 42.7, "DD-PBE0": 37.5, "r²SCAN": 50.3, "PBEsol": 37.3, "PBEsol on the mesh": 40.0}, "axial_b_MHz": {"HSE06": 17.2, "DD-PBE0": 17.8, "r²SCAN": 17.6, "PBEsol": 17.5, "PBEsol on the mesh": 15.6}, "principal_values_in_HSE06_MHz": [77.1, 26.1, 25.0], "axis_of_b_in_HSE06": "0.65 0.67 0.37"}, {"nucleus": "³¹P", "count": 1, "place_Å": "0.00 4.11 5.43", "from_the_nearest_atom_with_the_most_spin_Å": 3.84, "neighbours": "4 Ga at 2.36 to 2.38 Å", "spin_on_each_atom": {"HSE06": 0.041, "DD-PBE0": 0.042, "r²SCAN": 0.042, "PBEsol": 0.042, "PBEsol on the mesh": 0.039}, "spin_in_its_sphere_in_HSE06": {"s": 0.002, "p": 0.025}, "isotropic_a_MHz": {"HSE06": 38.7, "DD-PBE0": 33.3, "r²SCAN": 44.7, "PBEsol": 33.2, "PBEsol on the mesh": 34.7}, "axial_b_MHz": {"HSE06": 16.6, "DD-PBE0": 17.0, "r²SCAN": 16.9, "PBEsol": 16.8, "PBEsol on the mesh": 15.4}, "principal_values_in_HSE06_MHz": [71.9, 22.5, 21.7], "axis_of_b_in_HSE06": "0.39 0.67 0.63"}, {"nucleus": "³¹P", "count": 1, "place_Å": "2.72 1.39 5.43", "from_the_nearest_atom_with_the_most_spin_Å": 3.84, "neighbours": "4 Ga at 2.36 to 2.38 Å", "spin_on_each_atom": {"HSE06": 0.038, "DD-PBE0": 0.038, "r²SCAN": 0.039, "PBEsol": 0.037, "PBEsol on the mesh": 0.04}, "spin_in_its_sphere_in_HSE06": {"s": 0.002, "p": 0.023}, "isotropic_a_MHz": {"HSE06": 39.9, "DD-PBE0": 34.1, "r²SCAN": 44.3, "PBEsol": 32.3, "PBEsol on the mesh": 34.7}, "axial_b_MHz": {"HSE06": 15.2, "DD-PBE0": 15.2, "r²SCAN": 15.1, "PBEsol": 14.4, "PBEsol on the mesh": 15.5}, "principal_values_in_HSE06_MHz": [70.3, 25.1, 24.3], "axis_of_b_in_HSE06": "0.64 0.44 0.63"}, {"nucleus": "³¹P", "count": 1, "caution": "Some of these results are doubtful; see the notes after them.", "place_Å": "-2.57 1.28 0.15", "from_the_nearest_atom_with_the_most_spin_Å": 3.63, "neighbours": "3 Ga at 2.31 to 2.33 Å", "spin_on_each_atom": {"HSE06": 0.02, "DD-PBE0": 0.019, "r²SCAN": 0.019, "PBEsol": 0.017, "PBEsol on the mesh": 0.041}, "spin_in_its_sphere_in_HSE06": {"s": 0.002, "p": 0.01, "d": 0.001}, "isotropic_a_MHz": {"HSE06": 39.8, "DD-PBE0": 25.9, "r²SCAN": 35.5, "PBEsol": 11.3, "PBEsol on the mesh": 51.7}, "axial_b_MHz": {"HSE06": 6.16, "DD-PBE0": 5.86, "r²SCAN": 5.51, "PBEsol": 5.13, "PBEsol on the mesh": 11.1}, "principal_values_in_HSE06_MHz": [52.1, 34.0, 33.3], "axis_of_b_in_HSE06": "0.72 -0.14 0.68", "notes_on_the_results": {"caution": ["Between the one k-point and the mesh, PBEsol differs by over a third in this shell's largest hyperfine coupling, so every method is rough there."]}}, {"nucleus": "⁶⁹Ga", "count": 1, "place_Å": "-1.40 2.74 4.07", "from_the_nearest_atom_with_the_most_spin_Å": 2.35, "neighbours": "4 P at 2.35 to 2.38 Å", "spin_on_each_atom": {"HSE06": 0.009, "DD-PBE0": 0.01, "r²SCAN": 0.006, "PBEsol": 0.011, "PBEsol on the mesh": 0.011}, "spin_in_its_sphere_in_HSE06": {"s": -0.003, "p": -0.002, "d": 0.01}, "isotropic_a_MHz": {"HSE06": -46.3, "DD-PBE0": -38.0, "r²SCAN": -39.7, "PBEsol": -25.0, "PBEsol on the mesh": -24.6}, "axial_b_MHz": {"HSE06": 2.56, "DD-PBE0": 2.46, "r²SCAN": 1.95, "PBEsol": 2.3, "PBEsol on the mesh": 2.01}, "principal_values_in_HSE06_MHz": [-50.5, -47.2, -41.2], "axis_of_b_in_HSE06": "-0.54 0.62 0.56"}], "agreement_between_methods": {"about": "Each is against HSE06. The overlap is 1 − Σ|s − s′|/Σ(|s| + |s′|) over all atoms, and is 1 where their spins are the same. The counts and the mean are over the shells above that have a principal value of 5 MHz or more in HSE06, and the mean is of the changes' sizes, in the principal value whose axis lies nearest to that of HSE06's largest.", "DD-PBE0": {"overlap_of_the_atoms'_spins": 0.93, "shells_with_the_same_sign_of_a": "7 of 7", "same_strongest_shell": true, "mean_change_in_the_largest_principal_value_percent": 13}, "r²SCAN": {"overlap_of_the_atoms'_spins": 0.93, "shells_with_the_same_sign_of_a": "7 of 7", "same_strongest_shell": true, "mean_change_in_the_largest_principal_value_percent": 11}, "PBEsol": {"overlap_of_the_atoms'_spins": 0.82, "shells_with_the_same_sign_of_a": "7 of 7", "same_strongest_shell": true, "mean_change_in_the_largest_principal_value_percent": 26}}, "host_crystal": {"space_group": "F-43m", "primitive_cell_Å": ["2.7260 -2.7260 0.0000", "-2.7260 0.0000 -2.7260", "2.7260 2.7260 0.0000"], "supercell_matrix": [[-3, -6, -3], [-3, 0, 3], [-3, 0, -3]], "nearest_image_Å": 16.4}, "run_times": ["a rough start in PBEsol or PBEsol+U, an HSE06 relaxation, and the couplings in HSE06 and then in the three other methods, and in PBEsol on a mesh, in VASP (215 atoms): 3,344 s on 32 vCPUs (Intel Xeon)."]}